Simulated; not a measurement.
{"formula": "Ba2YNbO6", "space_group": "Fm-3m", "property": "Bader charges", "method": {"name": "r²SCAN, with Bader's analysis of the density", "program": "our DFT code", "known_error": "In our tests on over 100 crystals, our DFT code's and VASP's mean charges of an element differed by 0.01 e in the median, and by about 0.3 e at most, in perchlorates, where our DFT code's match a calculation with all the electrons."}, "notes": ["A Bader charge is not an oxidation state: in a salt it's usually smaller, and in an alloy it also counts how the atoms share the space.", "Our own script averages the atoms' charges, and gives any maximum of the density on a bond between two like atoms of a non-metal or metalloid to those atoms.", "The remaining notes are on the crystal's structure and ground state.", "In a wide-gap oxide of Ti, V, Nb, Ta, Mo or W, the gap in r²SCAN is typically 0 to 15% below the measured edge of absorption, by our tests."], "values": {"mean_charges_e": {"Ba": 1.59, "Y": 2.2, "Nb": 2.87, "O": -1.38}, "mean_basin_volumes_Å3": {"Ba": 23.1, "Y": 11.8, "Nb": 8.7, "O": 14.1}}, "structure": {"cell": {"a": 8.46}, "sites": [["Ba", "8c", 0.25, 0.25, 0.25], ["Y", "4a", 0, 0, 0], ["Nb", "4b", 0.5, 0.5, 0.5], ["O", "24e", 0.2641, 0, 0]], "relaxed_in": "r²SCAN", "starting_structure": "a measured one from the Crystallography Open Database"}, "ground_state": {"method": "r²SCAN", "program": "our DFT code", "energy_above_hull_meV_per_atom": 0, "magnetic_order": "none"}, "run_times": {"this_property": ["Our DFT code, r²SCAN single point with Bader charges (10 atoms, 7×7×7 k-mesh): 7 s on 4 vCPUs (AMD EPYC)."]}}